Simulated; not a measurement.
{"series": "Permittivity and gap: rock-salt MgO with n times 2 Y for Mg and 1 Mg vacancy, in the lowest arrangement found, stress-free", "what_changes": "the share", "about": "These values are gathered from the members' own records, and the series may have further members that aren't given here. A pair of members is compared in the methods that have both. The methods disagree on it if two put it in opposite orders, each by more than any stated margin, and it's otherwise too close to tell if one is within that margin. Signs are counted likewise. A percentage is null where the mean size is within the margin. Agreement between methods doesn't show that they're right.", "quantities": [{"quantity": "1000 over the mean static permittivity", "methods_and_checks": [{"for": ["n = 0"], "about": "DFT in VASP at 0 K, in small ordered cells, from structures that the learned potential PET-MAD proposed. Each functional has its own relaxations. Of the checks against measurements that bear on such cells, r²SCAN+rVV10 passed 2 and missed none, as the members' records say. Measured films of about Mg₁₃Be₃O₁₆ have a permittivity of 18 (Lee and others), nearly twice MgO's, which this method misses: r²SCAN+rVV10 gives about 9.6, against MgO's 9.5."}, {"for": ["n = 1 in 16 formula units, Mg₁₃Y₂O₁₆", "n = 2 in 16 formula units, Mg₁₀Y₄O₁₆"], "about": "DFT in VASP at 0 K, in small ordered cells, from structures that the learned potential PET-MAD proposed. Each functional has its own relaxations. Of the checks against measurements that bear on such cells, r²SCAN+rVV10 passed 2 and missed 1, as the members' records say. It missed the check of changes with doping and alloying. A doped cell is one arrangement in one shape of cell, either of which can decide the sign of a change. Measured films of about Mg₁₃Be₃O₁₆ have a permittivity of 18 (Lee and others), nearly twice MgO's, which this method misses: r²SCAN+rVV10 gives about 9.6, against MgO's 9.5."}], "members": [{"member": "n = 0", "r²SCAN+rVV10": 105.7, "PBEsol": 99.1, "LDA": 106.3}, {"member": "n = 1 in 16 formula units, Mg₁₃Y₂O₁₆", "r²SCAN+rVV10": 76.2, "PBEsol": 72.8, "LDA": 77.6}, {"member": "n = 2 in 16 formula units, Mg₁₀Y₄O₁₆", "r²SCAN+rVV10": 41.5, "PBEsol": 43.2, "LDA": 45.2}], "agreement": {"margin": 0.8, "all methods": {"on_each_member's_sign": {"agree": 3, "disagree": 0}, "on_each_pair's_order": {"agree": 3, "disagree": 0}}, "PBEsol against r²SCAN+rVV10": {"on_each_member's_sign": {"agree": 3, "disagree": 0}, "on_each_pair's_order": {"agree": 3, "disagree": 0}, "mean_difference": -2.77, "mean_absolute_difference_as_percent_of_the_mean_size": 5.2, "mean_absolute_difference_in_changes_between_members_as_percent_of_their_mean_size": 12.9}, "LDA against r²SCAN+rVV10": {"on_each_member's_sign": {"agree": 3, "disagree": 0}, "on_each_pair's_order": {"agree": 3, "disagree": 0}, "mean_difference": 1.9, "mean_absolute_difference_as_percent_of_the_mean_size": 2.6, "mean_absolute_difference_in_changes_between_members_as_percent_of_their_mean_size": 4.8}}}, {"quantity": "the permittivity between fields of ±1 MV/cm along the most polarisable axis", "methods_and_checks": [{"for": ["n = 0"], "about": "DFT in VASP at 0 K, in small ordered cells, from structures that the learned potential PET-MAD proposed. Each functional has its own relaxations. For such cells it has no check against measurements."}, {"for": ["n = 1 in 16 formula units, Mg₁₃Y₂O₁₆", "n = 2 in 16 formula units, Mg₁₀Y₄O₁₆"], "about": "DFT in VASP at 0 K, in small ordered cells, from structures that the learned potential PET-MAD proposed. Each functional has its own relaxations. For such cells it has no check against measurements. A doped cell is one arrangement in one shape of cell, either of which can decide the sign of a change."}], "members": [{"member": "n = 0", "r²SCAN+rVV10": 9.47, "PBEsol": 10.1, "LDA": 9.4}, {"member": "n = 1 in 16 formula units, Mg₁₃Y₂O₁₆", "r²SCAN+rVV10": 13.9, "PBEsol": 14.5, "LDA": 13.5}, {"member": "n = 2 in 16 formula units, Mg₁₀Y₄O₁₆", "r²SCAN+rVV10": 29.8, "PBEsol": 28.6, "LDA": 27.2}], "agreement": {"margin": 0.8, "all methods": {"on_each_member's_sign": {"agree": 3, "disagree": 0}, "on_each_pair's_order": {"agree": 3, "disagree": 0}}, "PBEsol against r²SCAN+rVV10": {"on_each_member's_sign": {"agree": 3, "disagree": 0}, "on_each_pair's_order": {"agree": 3, "disagree": 0}, "mean_difference": 0.01, "mean_absolute_difference_as_percent_of_the_mean_size": 4.6, "mean_absolute_difference_in_changes_between_members_as_percent_of_their_mean_size": 9.0}, "LDA against r²SCAN+rVV10": {"on_each_member's_sign": {"agree": 3, "disagree": 0}, "on_each_pair's_order": {"agree": 3, "disagree": 0}, "mean_difference": -1.02, "mean_absolute_difference_as_percent_of_the_mean_size": 5.8, "mean_absolute_difference_in_changes_between_members_as_percent_of_their_mean_size": 12.4}}}, {"quantity": "the gap, in eV", "methods_and_checks": [{"for": ["n = 0"], "about": "DFT in VASP at 0 K, in small ordered cells, from structures that the learned potential PET-MAD proposed. Each functional has its own relaxations, but for the hybrids and any G₀W₀, which are on the r²SCAN+rVV10 structures. Of the checks against measurements that bear on such cells, HSE06 passed 1 and missed none, as the members' records say."}, {"for": ["n = 1 in 16 formula units, Mg₁₃Y₂O₁₆", "n = 2 in 16 formula units, Mg₁₀Y₄O₁₆"], "about": "DFT in VASP at 0 K, in small ordered cells, from structures that the learned potential PET-MAD proposed. Each functional has its own relaxations, but for the hybrids and any G₀W₀, which are on the r²SCAN+rVV10 structures. Of the checks against measurements that bear on such cells, HSE06 passed 1 and missed none, as the members' records say. A doped cell is one arrangement in one shape of cell, either of which can decide the sign of a change."}], "members": [{"member": "n = 0", "r²SCAN+rVV10": 5.75, "PBEsol": 4.65, "LDA": 5.04, "HSE06": 6.66, "dielectric-dependent hybrid": 8.11, "G₀W₀": 7.8}, {"member": "n = 1 in 16 formula units, Mg₁₃Y₂O₁₆", "r²SCAN+rVV10": 5.27, "PBEsol": 4.3, "LDA": 4.61, "HSE06": 6.2, "dielectric-dependent hybrid": 7.37}, {"member": "n = 2 in 16 formula units, Mg₁₀Y₄O₁₆", "r²SCAN+rVV10": 4.54, "PBEsol": 3.95, "LDA": 3.9, "HSE06": 5.6, "dielectric-dependent hybrid": 6.61}], "agreement": {"margin": 0.02, "all methods": {"on_each_member's_sign": {"agree": 3, "disagree": 0}, "on_each_pair's_order": {"agree": 3, "disagree": 0}}, "PBEsol against r²SCAN+rVV10": {"on_each_member's_sign": {"agree": 3, "disagree": 0}, "on_each_pair's_order": {"agree": 3, "disagree": 0}, "mean_difference": -0.887, "mean_absolute_difference_as_percent_of_the_mean_size": 17.1, "mean_absolute_difference_in_changes_between_members_as_percent_of_their_mean_size": 42.1}, "LDA against r²SCAN+rVV10": {"on_each_member's_sign": {"agree": 3, "disagree": 0}, "on_each_pair's_order": {"agree": 3, "disagree": 0}, "mean_difference": -0.67, "mean_absolute_difference_as_percent_of_the_mean_size": 12.9, "mean_absolute_difference_in_changes_between_members_as_percent_of_their_mean_size": 5.8}, "HSE06 against r²SCAN+rVV10": {"on_each_member's_sign": {"agree": 3, "disagree": 0}, "on_each_pair's_order": {"agree": 3, "disagree": 0}, "mean_difference": 0.967, "mean_absolute_difference_as_percent_of_the_mean_size": 18.6, "mean_absolute_difference_in_changes_between_members_as_percent_of_their_mean_size": 12.4}, "dielectric-dependent hybrid against r²SCAN+rVV10": {"on_each_member's_sign": {"agree": 3, "disagree": 0}, "on_each_pair's_order": {"agree": 3, "disagree": 0}, "mean_difference": 2.18, "mean_absolute_difference_as_percent_of_the_mean_size": 42.0, "mean_absolute_difference_in_changes_between_members_as_percent_of_their_mean_size": 24.0}}}]}